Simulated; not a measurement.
{"formula": "CuBr", "space_group": "F-43m", "property": "the elastic constants, and the bulk, shear and Young's moduli", "method": {"name": "small strains, starting from the crystal as relaxed in optB88-vdW", "program": "VASP 6.6.1", "run_in": "optB88-vdW", "as_run": ["VASP strained the relaxed crystal, in optB88-vdW."], "in_general": "The cell is strained slightly along each independent direction, its atoms are relaxed, and the elastic constants are read from the stresses, in the ground state's own method and magnetic order. The moduli are Hill's means for a dense polycrystal at 0 K. They say how a perfect crystal gives at first, and nothing of when it yields or breaks. Our DFT code, VASP or ABINIT gives the forces and stresses, and our own scripts fit the constants to them. Outside our DFT code they also relax the atoms, and they correct VASP's stress for its cutoff."}, "notes": ["VASP strained the relaxed crystal, in optB88-vdW."], "values": {"bulk_modulus_in_GPa": 46, "shear_modulus_in_GPa": 10, "Young's_modulus_in_GPa": 28}, "structure": {"cell": {"a": 5.709}, "sites": [["Cu", "4a", 0, 0, 0], ["Br", "4c", 0.25, 0.25, 0.25]], "relaxed_in": "optB88-vdW", "starting_structure": "a measured one from the Crystallography Open Database"}, "notes_on_the_results": {"notes": ["Elastic constants in GPa (atoms relaxed under strains of about 1%): C₁₁ = 53.5, C₁₂ = 42.8, C₄₄ = 15.4.", "A polycrystal, by Hill's mean: bulk modulus 46.3 GPa, shear modulus 10.1 GPa, Young's modulus 28.2 GPa, Poisson's ratio 0.40."]}, "run_times": {"this_calculation": ["The learned potential PET-OMat, finite-difference Hessian to precondition DFT's relaxation, 2 runs (2 atoms): 7 to 9 s each on 4 vCPUs (AMD EPYC).", "VASP, optB88-vdW relaxation in a fixed cell for the elastic constants, 2 runs (2 atoms, 20×20×20 k-mesh, 3 steps): 3.9 to 5.6 min each on 16 vCPUs (AMD EPYC).", "Together these used 2.6 vCPU-hours."]}}